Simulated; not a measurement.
{"material": "amorphous As₁₇Ge₁₁Si₁₀Se₆₂", "family": "infrared chalcogenide glasses", "design": {"base": "Se", "second": "As", "second_percent": 17, "third": "Si", "third_percent": 10, "fourth": "Ge", "fourth_percent": 11}, "nominal_atomic_percent": {"As": 17.0, "Ge": 11.0, "Se": 62.0, "Si": 10.0}, "method": "A learned potential (a NEP) cooled 6 melts of about 100 atoms (starting temperature 1200 K) at 0.7 K/ps, under 0.3 GPa, and another, PET-MAD, annealed them. r²SCAN+rVV10 then relaxed each glass's atoms and volume at 0 K. The melts were cooled under a load, which was chosen to bring six trial glasses near their measured densities. So fast a quench leaves more disorder than a real glass has, and the composition may really crystallise or unmix. VASP then calculated the cells in r²SCAN+rVV10 at one k-point, without spin. A cell counts as relaxed if no force is over 0.15 eV/Å. A learned potential proposes how the ions follow a strain or a field, and directions in which it slides are pinned. That can leave one cell's modulus a fifth too high. The moduli are Voigt's averages, an upper bound. Neighbours are counted within 0.4 Å of the sum of their covalent radii but not across four-membered rings, and their means are over the atoms. The mean bond length averages each kind of bond's median. The formation energy is from the elements' crystals and molecules, whose runs had their own cutoff and k-meshes, with no correction. The electrons' responses are plain r²SCAN's. The spectrum is of independent electrons on a finer mesh, with the empty bands raised by HSE06's shift. Tauc's line is fitted where α is 100,000 to 400,000 per cm. The index is at 1550 nm, from that spectrum alone. The index leaves out the defects' absorption, below the Tauc gap or under 0.25 eV in r²SCAN. A nearly gapless cell's index can be a fifth from the others'.", "check_against_measurements": {"summary": "Against measurements on chalcogenide films and glasses, this method's mean error, and its root-mean-square error in a change, were: density 3% low and 4% (32 cases, and 1 with no value); Young's modulus 14% low and 20% (32 cases); index 7% high and 11% (18 cases); dielectric constant κ 4% high and 24% (8 cases, and 2 with no value); Tauc gap 22% low and 29% (27 cases). Over amorphous materials of all sorts, they were 1% high and 2% for 50 bond lengths, and 1% high and 13% for 53 coordination numbers. Between like materials the Tauc gap did no better than predicting no change. There were too few cases to judge dielectric constant κ. No formation energy or thermal conductivity was compared.", "properties": {"density": {"bar": "met", "least_change_taken_as_resolved": "10%"}, "Young's modulus": {"bar": "missed, with an error in a change of 20%, against a bar of 13% and 44% for predicting no change", "least_change_taken_as_resolved": "22%"}, "refractive index": {"bar": "missed, with an error in a change of 11%, against a bar of 3.5% and 22% for predicting no change", "least_change_taken_as_resolved": "13%"}, "mean bond length": {"bar": "missed, with an error in a change of 2.7% among films, against a bar of 2% and 22% for predicting no change", "least_change_taken_as_resolved": "4%"}, "mean coordination number": {"bar": "missed, with an error in a change of 13% (15% among films), against a bar of 10% and 69% for predicting no change", "least_change_taken_as_resolved": "17%"}}, "failed": {"Tauc gap, between like materials": "an error in a change of 29%, against a bar of 9% and 24% for predicting no change"}}, "remarks": ["Tauc's line is fitted to the cells' mean r²SCAN spectrum of independent electrons, raised by that much, where α is 100,000 to 400,000 cm⁻¹."], "density_g_per_cm3": {"mean": 3.918, "standard_error": 0.029, "cells": 6}, "youngs_modulus_gpa": {"mean": 13.232, "standard_error": 0.718, "cells": 6}, "refractive_index": {"mean": 2.42, "standard_error": 0.03, "cells": 4}, "static_dielectric_constant": {"mean": 7.594, "standard_error": 0.275, "cells": 4}, "tauc_gap_ev": {"mean": 1.915, "standard_error": 0.079, "cells": 4}, "mean_coordination": {"mean": 2.593, "standard_error": 0.003, "cells": 6}, "mean_bond_length_angstrom": {"mean": 2.371, "standard_error": 0.001, "cells": 6}, "formation_energy_ev_per_atom": {"mean": -0.21, "standard_error": 0.003, "cells": 6}, "reuss_lower_bound_on_youngs_modulus_gpa": 9.337, "neighbours": {"As": {"As": {"number": 0.451, "median_distance_angstrom": 2.502}, "Ge": {"number": 0.147, "median_distance_angstrom": 2.487}, "Se": {"number": 2.382, "median_distance_angstrom": 2.425}}, "Ge": {"As": {"number": 0.227, "median_distance_angstrom": 2.487}, "Se": {"number": 3.788, "median_distance_angstrom": 2.38}}, "Se": {"As": {"number": 0.653, "median_distance_angstrom": 2.425}, "Ge": {"number": 0.672, "median_distance_angstrom": 2.38}, "Se": {"number": 0.038, "median_distance_angstrom": 2.357}, "Si": {"number": 0.64, "median_distance_angstrom": 2.288}}, "Si": {"As": {"number": 0.033, "median_distance_angstrom": 2.416}, "Se": {"number": 3.967, "median_distance_angstrom": 2.288}}}, "spectrum": {"note": "Near and below the gap it includes the defect states that so fast a quench leaves.", "photon_energy_ev": [0.9, 1.4, 1.9, 2.4, 2.9, 3.4, 3.9, 4.4, 4.9], "epsilon_2": [0.0, 0.002, 0.069, 0.889, 2.685, 4.498, 5.932, 6.648, 6.988]}, "notes_on_the_results": {"remarks": ["HSE06's highest filled and lowest empty levels at Γ, which may be a defect's, lie 2.09, 2.27, 2.07, 1.46 eV apart in the cells. It puts the six levels on each side of the gap 0.57 eV further apart, on average, than r²SCAN does.", "The cells' own indices are 2.430, 2.348, 2.409, 2.491, and those cells' mean density is 3.914 g/cm³."]}, "run_times": ["melt and quench on a learned NEP in LAMMPS, and an anneal on PET-MAD-S 1.6, 6 runs (98 to 102 atoms): 721 to 1,722 s each on 4 vCPUs (AMD EPYC, Intel Xeon).", "r²SCAN+rVV10 relaxation in VASP, 6 runs (98 to 102 atoms): 366 to 1,539 s each on 16 vCPUs (AMD EPYC, Intel Xeon).", "r²SCAN response to a field in VASP, 4 runs (98 to 102 atoms): 1,099 to 1,955 s each on 16 vCPUs (AMD EPYC, Intel Xeon).", "r²SCAN+rVV10 force constants in VASP, 4 runs (98 to 102 atoms): 401 to 888 s each on 16 vCPUs (AMD EPYC, Intel Xeon).", "r²SCAN+rVV10 elastic constants in VASP, 6 runs (98 to 102 atoms): 977 to 1,272 s each on 16 vCPUs (AMD EPYC, Intel Xeon).", "HSE06 levels in VASP, 4 runs (98 to 102 atoms): 158 to 225 s each on 16 vCPUs (AMD EPYC, Intel Xeon).", "r²SCAN optical spectrum in VASP, 4 runs (98 to 102 atoms): 585 to 1,016 s each on 16 vCPUs (AMD EPYC, Intel Xeon)."]}